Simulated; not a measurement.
{"formula": "Ag3AsS4", "space_group": "I-42m", "property": "Pockels effect", "method": {"name": "r²SCAN perturbation theory for χ⁽²⁾, the Raman tensors, the Born charges and the vibrations at Γ, in a clamped cell at 0 K and at low optical frequency", "program": "The DFT code, with our own scripts for combining those by Veithen, Gonze and Ghosez's formula", "known_error": "In our tests of χ⁽²⁾, from which the electrons' part follows, on CdTe, ZnGeP₂, GaAs and ZnO, whose gaps in r²SCAN are under 1.5 eV, the largest entries were 1.2, 1.2, 1.35 and 3.2 times those measured with infrared light (ZnO's by Zu et al., arXiv:2304.14532), and a smaller entry was far rougher."}, "notes": ["The electrons' response keeps r²SCAN's own gap, which is about 0.8 eV on its k-mesh, though a mesh can miss the band edges. The electrons' part of r doesn't rest on the vibrations, and is given for its own best directions.", "The remaining notes are on the crystal's structure and ground state.", "r²SCAN puts Cu's and Ag's filled d levels too high, so such a compound's gap is typically 0.6 to 1.1 eV too narrow, and can close."], "structure": {"cell": {"a": 5.726, "c": 11.098}, "sites": [["Ag", "2a", 0, 0, 0], ["Ag", "4d", 0, 0.5, 0.25], ["As", "2b", 0, 0, 0.5], ["S", "8i", 0.222, 0.222, 0.3851]], "relaxed_in": "r²SCAN", "starting_structure": "a calculated one from the Open Quantum Materials Database"}, "values": {"largest_r_pm_per_V": null, "largest_n3r_pm_per_V": null, "largest_n3r_over_the_permittivity_along_the_field_pm_per_V": null, "largest_electrons_part_pm_per_V": 4.68, "refractive_indices_for_light_polarised": {"across c": 2.816, "along c": 2.869}}, "ground_state": {"method": "r²SCAN", "program": "dft", "energy_above_hull_meV_per_atom": 10, "magnetic_order": "none"}, "notes_on_the_results": {"notes": ["No r is given. A polar vibration, at 7i cm⁻¹, is too near zero to tell whether the crystal would distort, since for such a vibration a real frequency under 20 cm⁻¹ can't be told from an imaginary one. That vibration's kinetic energy is 86% Ag and 14% S.", "The remaining notes are on the crystal's structure and ground state.", "The crystal lies 10 meV per atom above another structure of this formula, a measured one (COD 1509825) in space group Pmn2_1."]}, "run_times": {"this_property": ["r²SCAN DFPT Raman tensors and χ⁽²⁾ with their ground state (8 atoms, 4×4×4 k-mesh, 10×10×10 k-mesh for the density and further k-points of its own for the field's response): 3.0 min on 16 vCPUs (AMD EPYC).", "r²SCAN DFPT Γ-point phonons, permittivity and Born charges with their ground state (8 atoms, 200 k-points, further k-points of its own for the field's response): 64 s on 16 vCPUs (AMD EPYC).", "r²SCAN DFPT Γ-point phonons with their ground state (8 atoms, 864 k-points): 2.6 min on 16 vCPUs (Intel Xeon).", "Together these used 1.8 vCPU-hours."]}}